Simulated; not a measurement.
{"formula": "LaIrIn5", "space_group": "P4/mmm", "property": "shifts of the vibrations at Γ with pressure", "method": {"name": "harmonic modes at Γ, from force constants by perturbation theory in r²SCAN, in cells with 2% less and more volume, with the shape and atoms relaxed", "program": "The DFT code, with our own scripts for the modes and their slopes", "known_error": "In our only test on a metal, Sb, the slope was nearly twice the measured one, while in 14 insulators without moments, half of 62 measured slopes, all under 10 cm⁻¹ per GPa, were met within 0.4."}, "notes": ["A Grüneisen parameter is −d ln ν/d ln V, and a slope is that times the frequency over the bulk modulus, both at zero pressure and 0 K.", "In our tests, two codes' Grüneisen parameters differed by up to 0.15 for lines above 170 cm⁻¹, and mostly by up to 0.4 for those from 90 to 150, and none under 90 was compared. For a line near 90 cm⁻¹ that pressure softens fast, they were −5.9 and −4.4.", "In our tests on 20 non-magnetic metals in r²SCAN, 1.5 times the k-points along each axis changed the highest line's Grüneisen parameter by 3% or less in 18, and by 10 and 14% in the other two.", "The k-points can move a metal's low modes far: in our tests a denser mesh raised one by half in one metal, and made a large imaginary one real in another.", "The values leave out spin–orbit coupling."], "caution": "Some of these results are doubtful; see the notes after them.", "values": {"highest_mode_slope_cm-1_per_GPa": 4.6, "highest_mode_gruneisen_parameter": 2.06, "least_gruneisen_parameter_of_modes_from_50_cm-1": 0.8, "modes": [{"frequency_cm-1": 65, "symmetry": "Eg", "allowed_in": "Raman", "gruneisen_parameter": 1.1, "slope_cm-1_per_GPa": 0.9, "kinetic_energy_and_motion": "In 100%"}, {"frequency_cm-1": 77, "symmetry": "Eu", "allowed_in": "infrared", "gruneisen_parameter": 2.4, "slope_cm-1_per_GPa": 2.4, "kinetic_energy_and_motion": "In 60%, La 23%, Ir 17%"}, {"frequency_cm-1": 78, "symmetry": "A2u", "allowed_in": "infrared", "gruneisen_parameter": 2.6, "slope_cm-1_per_GPa": 2.6, "kinetic_energy_and_motion": "In 88%"}, {"frequency_cm-1": 86, "symmetry": "B2u", "allowed_in": "neither Raman nor infrared", "gruneisen_parameter": 2.4, "slope_cm-1_per_GPa": 2.6, "kinetic_energy_and_motion": "In 100%"}, {"frequency_cm-1": 92, "symmetry": "Eu", "allowed_in": "infrared", "gruneisen_parameter": 0.8, "slope_cm-1_per_GPa": 0.9, "kinetic_energy_and_motion": "In 73%, Ir 22%"}, {"frequency_cm-1": 112, "symmetry": "A2u", "allowed_in": "infrared", "gruneisen_parameter": 2.4, "slope_cm-1_per_GPa": 3.5, "kinetic_energy_and_motion": "Ir 53%, La 46%"}, {"frequency_cm-1": 137, "symmetry": "Eu", "allowed_in": "infrared", "gruneisen_parameter": 1.9, "slope_cm-1_per_GPa": 3.4, "kinetic_energy_and_motion": "In 41%, La 41%, Ir 18%"}, {"frequency_cm-1": 138, "symmetry": "A2u", "allowed_in": "infrared", "gruneisen_parameter": 2.3, "slope_cm-1_per_GPa": 4.1, "kinetic_energy_and_motion": "In 47%, La 34%, Ir 19%"}, {"frequency_cm-1": 138, "symmetry": "Eg", "allowed_in": "Raman", "gruneisen_parameter": 2.0, "slope_cm-1_per_GPa": 3.5, "kinetic_energy_and_motion": "In 100%"}, {"frequency_cm-1": 152, "symmetry": "B1g", "allowed_in": "Raman", "gruneisen_parameter": 1.1, "slope_cm-1_per_GPa": 2.1, "kinetic_energy_and_motion": "In 100%"}, {"frequency_cm-1": 170, "symmetry": "A1g", "allowed_in": "Raman", "gruneisen_parameter": 1.05, "slope_cm-1_per_GPa": 2.3, "kinetic_energy_and_motion": "In 100%"}, {"frequency_cm-1": 173, "symmetry": "Eu", "allowed_in": "infrared", "gruneisen_parameter": 2.06, "slope_cm-1_per_GPa": 4.6, "kinetic_energy_and_motion": "In 62%, Ir 21%, La 16%"}], "bulk_modulus_GPa": 78, "percent_change_of_axes_for_1_percent_of_volume": {"a": 0.33, "c": 0.35}}, "structure": {"cell": {"a": 4.718, "c": 7.62}, "sites": [["La", "1a", 0, 0, 0], ["Ir", "1b", 0, 0, 0.5], ["In", "1c", 0.5, 0.5, 0], ["In", "4i", 0, 0.5, 0.3075]], "relaxed_in": "r²SCAN", "starting_structure": "a calculated one from the Materials Project"}, "ground_state": {"method": "r²SCAN", "program": "dft", "energy_above_hull_meV_per_atom": 0, "magnetic_order": "none"}, "notes_on_the_results": {"notes": ["If it's really a metal, free electrons largely hide the infrared lines.", "A separate calculation of its harmonic spectrum, by frozen waves, found no imaginary mode at its own wavevectors."]}, "run_times": {"this_property": ["r²SCAN relaxation in a fixed cell, 5 runs (7 atoms, 512 k-points): from 6 s (2 steps) to 10 s (3 steps) on 16 vCPUs, summing to 39 s.", "r²SCAN DFPT Γ-point phonons with their ground state, 3 runs (7 atoms, 512 k-points): 3.6 to 6.1 min each on 16 vCPUs, summing to 16 min.", "Together these used 4.3 vCPU-hours."]}}